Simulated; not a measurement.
{"formula": "KCu2NbSe4", "space_group": "Ama2", "property": "point defect", "of": {"defect": "F on Se's site", "site": ["Se", "4b", 0.25, 0.2868, 0.4904]}, "method": {"name": "HSE06 supercell at one k-point, with the atoms held where r²SCAN+rVV10 left them after a search in PBEsol, and corrected for its size", "program": "VASP 6.6.1, with our DFT code for the band gap and the permittivities, and pydefect 0.10.1 for the correction"}, "notes": ["Charges from +1 to −1 were calculated, in a supercell of 48 atoms whose images lie 9.5 Å apart. There, at one mean-value k-point, away from Γ, VASP relaxed 14 defect structures with PBEsol, and then, with r²SCAN+rVV10, the best at each charge that the defect held. A relaxation stops, often at its first step in the second functional, once it is predicted to gain under 4 meV more in the first or 8 meV in the second, and that gain is counted. One that runs out of steps may have up to 50 meV left. The size correction (after Kumagai and Oba) uses a static permittivity of 8.4 to 14.1 by axis. Of three sites it is on the one that is lowest at a charge of +1, by 0.55 and 0.95 eV in PBEsol. Its other charges were started only there, and on another site its levels may differ.", "Only the nearest neighbours are listed, so longer bonds may be left out.", "The remaining notes are on the crystal's structure and ground state.", "r²SCAN+rVV10 puts Cu's and Ag's filled d levels too high, so such a compound's gap is typically 0.6 to 1.1 eV too narrow, and can close."], "values": {"host_band_gap_eV": 2.21, "stable_charges": [1, 0, -1], "transition_levels": [{"charges": "+1/0", "above_valence_band_eV": 1.33, "below_conduction_band_eV": 0.88}, {"charges": "0/-1", "above_valence_band_eV": 2.09, "below_conduction_band_eV": 0.12}]}, "structure": {"cell": {"a": 7.62, "b": 18.814, "c": 5.639}, "sites": [["K", "4b", 0.25, 0.1822, 0], ["Cu", "4a", 0, 0, 0.2634], ["Cu", "4b", 0.25, 0.3929, 0.2453], ["Nb", "4b", 0.25, 0.3895, 0.7454], ["Se", "4b", 0.25, 0.2868, 0.4904], ["Se", "4b", 0.25, 0.4972, 0.4972], ["Se", "8c", 0.0089, 0.1076, 0.4964]], "relaxed_in": "r²SCAN+rVV10", "starting_structure": "a measured one from the Crystallography Open Database"}, "ground_state": {"method": "r²SCAN+rVV10", "program": "our DFT code", "energy_above_hull_meV_per_atom": 0, "magnetic_order": "none"}, "notes_on_the_results": {"notes": ["VASP then ran HSE06 on three of the defect's structures and on the perfect cell, with the atoms held. Those are the states that were stable in r²SCAN or might become so, and the hybrid hasn't tested any other charge. The valence-band top is the perfect cell's highest level, moved by r²SCAN's step from its k-point to the true top, and the gap of 2.2 eV is HSE06's by our DFT code.", "As the Fermi level rises through the gap, the defect's charge goes from +1 to 0, then −1. (+1/0) lies 1.33 eV above the valence-band top and 0.88 eV below the conduction-band bottom. (0/−1) lies 2.09 eV above the valence-band top and 0.12 eV below the conduction-band bottom.", "Counting from the valence-band top, the study from r²SCAN+rVV10's energies, in the same gap, has (+1/0) at 1.31 eV; (0/−1) at 1.89 eV.", "At a charge of +1, it has 1 Nb at 1.94 Å, where Se had 1 Nb at 2.41 Å and 1 Cu at 2.43 Å (of which 1 Cu is now 3.10 Å away), and lies 0.5 Å off the site. At a charge of 0, with one unpaired electron and 78% of the atoms' spin on one Nb, it has 1 Nb at 2.03 Å and 2 K at 2.72 to 2.81 Å, where Se had 1 Nb at 2.41 Å and 1 Cu at 2.43 Å (of which 1 Cu is now 3.28 Å away), and lies 0.7 Å off the site, and one K atom has moved 1.1 Å towards the defect's site. At a charge of −1, it has 1 Nb at 2.07 Å and 2 K at 2.58 to 2.74 Å, where Se had 1 Nb at 2.41 Å and 1 Cu at 2.43 Å (of which 1 Cu is now 3.21 Å away), and lies 1.0 Å off the site, and one K atom has moved 1.4 Å towards the defect's site."], "on_the_method": {"known_error": "Twenty donors' levels were 0.13 eV from measured ones on average, but the eight deeper than 0.1 eV were 0.3 off and the worst 1.2."}}, "run_times": {"this_property": ["Our DFT code, r²SCAN single point, 2 runs (16 atoms): 21 s (24 k-points) and 43 s (120 k-points) on 4 vCPUs (AMD EPYC).", "Our DFT code, r²SCAN single point with band energies (16 atoms, 24 k-points, bands at 50 k-points): 20 s on 16 vCPUs (AMD EPYC).", "Our DFT code, r²SCAN single point with band energies (16 atoms, 24 k-points, bands at 18 k-points): 38 s on 4 vCPUs (AMD EPYC).", "Our DFT code, HSE06 single point with band energies (16 atoms, 36 k-points, bands at 3 k-points): 4.2 min on 16 vCPUs (AMD EPYC).", "Our DFT code, r²SCAN single point with band energies (16 atoms, 48 k-points, bands at 4 k-points): 33 s on 4 vCPUs (Intel Xeon).", "Our DFT code, r²SCAN DFPT Γ-point phonons, permittivity and Born charges with their ground state (16 atoms, 48 k-points, further k-points of its own for the field's response): 1.9 min on 16 vCPUs (AMD EPYC).", "Our DFT code, r²SCAN DFPT Γ-point phonons with their ground state (16 atoms, 162 k-points): 2.4 min on 16 vCPUs (AMD EPYC).", "pydefect, finite-size charge corrections, 15 runs: 2 to 4 s each on 4 vCPUs (AMD EPYC), summing to 45 s.", "Its runs, timed or not, include those on the perfect crystal, and the semilocal search for the defect's structures."]}}